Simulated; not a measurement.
{"formula": "WO3", "space_group": "P2_1/c", "property": "a dopant's or impurity's charge states, levels and formation energy", "of": {"defect": "P on O's site", "site": ["O", "4e", 0.2482, 0.1853, 0.494]}, "series": ["Guests on O's site in WO3 (P2_1/c)", "P on O's site in different crystals"], "results": {"r²SCAN": {"method": {"name": "r²SCAN supercell at one k-point, searched from several starting structures in PBEsol, corrected for its size, and set against HSE06's band edges, with the energies of the states that are stable or nearly so from a larger supercell of 160 atoms", "program": "VASP 6.6.1 for the supercells and the alignment of the band edges, and our DFT code for the host's permittivities, gap in HSE06 and competing phases, with our own scripts for the search, the relaxations and the size correction", "known_error": "As it's run here, 23 levels of single acceptors were 0.20 eV from measured ones on average, or 48% of their mean depth, and mostly too deep. It gave no value for 1 more, which may be the harder ones. The tests of the method as it's run here weren't blind: the calculation, and our rules for which values count, were refined after results on those cases had been seen, though nothing was fitted to them. With earlier builds and no larger supercell, a blind test missed our pass mark on 15 acceptors, whose depths were 0.20 eV from measured ones on average (75% of the mean depth), and mostly too large. Formation energies were checked only for 8 interstitial 3d metals in Si, and were 0.43 eV (16%) from measured ones on average, and mostly too low.", "formation_energies": "They are VASP's, all lowered by 0.07 eV, which is our DFT code's difference from it on single points at a charge of +3, each with its own elements. That is because VASP's PAW files here are lighter."}, "values": {"host_band_gap_in_HSE06_eV": 3.1, "stable_charges": [3, 2], "further_charges_may_be_stable": true, "transition_levels": [{"charges": "+3/+2", "above_valence_band_eV": null, "below_conduction_band_eV": null}], "formation_energy_with_fermi_level_at_valence_band_top_eV": {"+3": -3.42, "+2": null}, "formation_energy_with_fermi_level_in_mid_gap_eV": null, "growth_for_these_energies": {"favours_the_defect": "most", "chemical_potentials_from_elements_at_0_K_eV": {"P": -2.79, "O": -2.3}, "in_equilibrium_with": ["solid W₉O₂₆ (structure by analogy)", "solid W₇O₁₇(PO₄)₂ from the Materials Project"]}, "unpaired_electrons": {"+3": 0, "+2": 1}}, "bader_charges": {"method": "Bader's partition of r²SCAN's density in our DFT code, on VASP's structures and spins, in units of e. They are usually much smaller than formal charges.", "by_the_cell's_charge": {"+3": {"guest": 1.54, "atom_that_it_replaces": -1.02, "nearest_neighbours": [{"element": "O", "count": 2, "mean_charge": -1.34, "in_the_perfect_crystal": -1.08}]}}}, "second_code": {"method": "Our DFT code repeated the stable states in r²SCAN as single points on VASP's structures and spins, with its own PAW files and its own energies of the elements. It then searched each for a lower electronic state, with the spin free and the atoms held. The structures, the band edges, any change in a larger supercell and any hydrogen-like estimate are taken from the first calculation, so those aren't checked. For a localised carrier only the closed shell at its structure was repeated, since its energy is taken from that.", "search_by_charge": {"+3": "It found no state more than 0.05 eV lower."}}}, "HSE06": {"method": {"name": "HSE06 supercell at one k-point, with the atoms relaxed from where r²SCAN left them after a search in PBEsol, and corrected for its size, with r²SCAN's changes of energy in a larger supercell of 160 atoms", "program": "Our DFT code, after the semilocal runs in VASP 6.6.1, with our own scripts for the search, the relaxations and the size correction", "known_error": "As it's run here, 22 levels of single acceptors were 0.12 eV from measured ones on average, or 29% of their mean depth. It gave no value for 2 more, which may be the harder ones. The tests of the method as it's run here weren't blind: the calculation, and our rules for which values count, were refined after results on those cases had been seen, though nothing was fitted to them."}, "values": {"host_band_gap_eV": 3.17, "stable_charges": null, "transition_levels": [{"charges": "+3/+2", "above_valence_band_eV": 2.93, "below_conduction_band_eV": 0.24}, {"charges": "+2/+1", "above_valence_band_eV": null, "below_conduction_band_eV": null}, {"charges": "+1/0", "above_valence_band_eV": null, "below_conduction_band_eV": null}]}}, "DD-RSH-CAM": {"method": {"name": "DD-RSH-CAM supercell at one k-point, with the atoms relaxed from where r²SCAN left them after a search in PBEsol, and corrected for its size, with r²SCAN's changes of energy in a larger supercell of 160 atoms", "program": "Our DFT code, after the semilocal runs in VASP 6.6.1, with our own scripts for the search, the relaxations and the size correction", "known_error": "As it's run here, 20 levels of single acceptors were 0.53 eV from measured ones on average, or 122% of their mean depth, and mostly too deep. We count that as a miss. It gave no value for 4 more, which may be the harder ones. The tests of the method as it's run here weren't blind: the calculation, and our rules for which values count, were refined after results on those cases had been seen, though nothing was fitted to them."}, "values": {"host_band_gap_eV": 3.86, "stable_charges": null, "transition_levels": [{"charges": "+3/+2", "above_valence_band_eV": 3.4, "below_conduction_band_eV": 0.46}, {"charges": "+2/+1", "above_valence_band_eV": null, "below_conduction_band_eV": null}, {"charges": "+1/0", "above_valence_band_eV": null, "below_conduction_band_eV": null}]}}}, "explaining_quantities": {"about": "These are for the first supercell, and the charges that came out stable, except those whose energy is only an estimate. Each functional relaxes from the last one's structure, and stops once it's predicted to gain under 8 meV more (16 in r²SCAN, after its first step), so distances may be a few hundredths of an Å off its own minimum, or still the last one's. One k-point can split bonds that should be equal, by as much as 6% for a soft centre in a narrow gap, and so a splitting of that size doesn't show a real distortion. A guest's move off its site may be false too. Orbitals are Kohn–Sham ones at the supercell's one k-point, which misses the band edges, and count from that functional's own valence-band top with no correction for the cell's charge, so they aren't transition levels. The nearest atoms needn't all be bonded.", "host_band_edges_on_r²SCAN's_structure_with_the_mean_potentials_aligned": {"r²SCAN": {"valence_band_top_eV": 0.0, "conduction_band_bottom_eV": 2.1}, "HSE06": {"valence_band_top_eV": -0.67, "conduction_band_bottom_eV": 2.43}}, "host_static_permittivity_in_r²SCAN_principal_values": [10.3, 37.6, 60.6], "r²SCAN": {"moments_and_shares": "within VASP's atomic spheres", "nearest_atoms_of_the_replaced_atom_Å": {"W": [1.76, 2.18]}, "by_charge": {"+3": {"nearest_atoms_Å": {"O": [1.68]}, "guest_off_its_site_Å": 1.56, "largest_move_of_a_host_atom_Å": 0.49, "the_cell's_moment_μB": 0, "highest_filled_orbital": {"eV": 1.08, "percent_on_the_guest": 20}, "lowest_empty_orbital": {"eV": 2.4, "percent_on_the_guest": 1}}, "+2": {"is_settled": false, "nearest_atoms_Å": {"O": [1.64, 1.67]}, "guest_off_its_site_Å": 1.58, "largest_move_of_a_host_atom_Å": 0.46, "percent_of_the_trapped_carrier_on_the_guest": 0}}}, "HSE06": {"moments_and_shares": "Hirshfeld's and Voronoi's, in our DFT code", "nearest_atoms_of_the_replaced_atom_Å": {"W": [1.74]}, "by_charge": {"+3": {"is_settled": false, "guest_off_its_site_Å": 1.6, "largest_move_of_a_host_atom_Å": 0.48, "the_cell's_moment_μB": 0, "highest_filled_orbital": {"eV": 1.32, "percent_on_the_guest": 32}, "lowest_empty_orbital": {"eV": 3.44, "percent_on_the_guest": 1}}, "+2": {"is_settled": false, "nearest_atoms_Å": {"O": [1.65, 1.65]}, "guest_off_its_site_Å": 1.62, "largest_move_of_a_host_atom_Å": 0.46, "the_cell's_moment_μB": 1, "moment_on_the_guest_μB": 0.0, "highest_filled_orbital": {"eV": 2.59, "percent_on_the_guest": 1}, "lowest_empty_orbital": {"eV": 3.44, "percent_on_the_guest": 0}}}}, "DD-RSH-CAM": {"moments_and_shares": "Hirshfeld's and Voronoi's, in our DFT code", "nearest_atoms_of_the_replaced_atom_Å": {"W": [1.73]}, "by_charge": {"+3": {"is_settled": false, "nearest_atoms_Å": {"O": [1.64]}, "largest_move_of_a_host_atom_Å": 0.49, "the_cell's_moment_μB": 0, "highest_filled_orbital": {"eV": 1.46, "percent_on_the_guest": 32}, "lowest_empty_orbital": {"eV": 4.17, "percent_on_the_guest": 1}}, "+2": {"is_settled": false, "guest_off_its_site_Å": 1.69, "largest_move_of_a_host_atom_Å": 0.47, "the_cell's_moment_μB": 1, "moment_on_the_guest_μB": 0.0, "highest_filled_orbital": {"eV": 2.75, "percent_on_the_guest": 1}, "lowest_empty_orbital": {"eV": 4.19, "percent_on_the_guest": 0}}}}}, "structure": {"host": {"relaxed_in": "r²SCAN", "relaxed_by": "our DFT code", "cell": {"a": 5.285, "b": 5.195, "c": 7.74, "beta": 91.36}, "sites": [["W", "4e", 0.2458, 0.2352, 0.2141], ["O", "4e", 0.0393, 0.5369, 0.2825], ["O", "4e", 0.2482, 0.1853, 0.494], ["O", "4e", 0.469, 0.5314, 0.7175]], "starting_structure": "a calculated one from the Materials Project"}, "defect_in_r²SCAN": {"supercell_vectors_Å": [[0.0, -10.39, 0.0], [10.571, 0.0, 0.012], [5.093, -5.195, 7.743]], "the_16_nearest_atoms_from_the_guest_by_charge_Å": {"+3": [["O", -1.02, -0.02, 1.31], ["O", 1.31, 0.4, 0.97], ["W", -0.04, 2.04, 1.23], ["O", 1.1, -2.08, 0.9], ["O", -2.54, -0.58, -0.77], ["O", 2.85, -0.81, -0.73], ["O", 1.28, 0.23, -2.77], ["O", -1.62, -2.5, 0.89], ["W", 2.72, -1.01, 1.41], ["W", -2.79, -0.93, 1.37], ["O", -1.67, 2.67, 0.95], ["O", -1.36, 0.54, -3.05], ["O", -1.04, -2.03, -2.57], ["W", 0.1, 1.57, -3.12], ["O", 1.1, 3.27, 0.7], ["O", 0.2, 1.85, 3.05]], "+2, not settled": [["O", -1.04, 0.01, 1.27], ["O", 1.3, 0.44, 0.95], ["W", -0.1, 2.04, 1.15], ["O", 1.07, -2.06, 0.86], ["O", -2.61, -0.6, -0.81], ["O", 2.78, -0.76, -0.79], ["O", -1.61, -2.48, 0.88], ["O", 1.22, 0.22, -2.88], ["W", 2.66, -1.04, 1.39], ["O", -1.71, 2.68, 0.81], ["W", -2.83, -0.99, 1.33], ["O", -1.43, 0.56, -3.06], ["O", -1.08, -2.01, -2.59], ["O", 1.07, 3.26, 0.66], ["W", 0.04, 1.58, -3.13], ["O", 0.12, 1.85, 3.0]]}}}, "notes": {"on all the methods": ["Charges from +3 to −1 were calculated, in a supercell of 64 atoms whose images lie 10.4 Å apart. There, at one mean-value k-point, away from Γ, VASP relaxed 226 defect structures with PBEsol, and then, with r²SCAN, the best at each charge that the defect held. A relaxation stops, often at its first step in the second functional, once it is predicted to gain under 4 meV more in the first or 8 meV in the second (16 after its first step), and that gain is counted. One that runs out of steps may have up to 50 meV left. The size correction (after Kumagai and Oba) uses a static permittivity of 10 to 61 by axis. Of the structures in PBEsol, 12 began from random distortions on the reported site, at a charge of +3, and two of these came to no usable end. Where PBEsol left other forms near the best there, the lowest few were relaxed in r²SCAN too. Last, four in PBEsol began from the best structure of a nearby charge. That stage, with its finds carried to nearby charges, lowered the first supercell's own state by 0.11 eV at +3. Since the first supercell's size can decide between close structures, one more of them, at a charge of +3, was relaxed in r²SCAN in a larger one too. No clearly lower state came of that. Each of three sites of O had its own search through the charges. The numbers here are for the site O2, on which the defect costs least in PBEsol at a charge of −1.", "The levels on the other sites are only for information, and are from r²SCAN's energies in the first supercell, counted from HSE06's valence-band top. On O3 it costs 2.85 eV less in mid-gap, and has (+5/+4) not settled; (+4/+3) not settled; (+3/+2) not settled; (+2/+1) not settled; (+1/0) not settled. On O1 it costs 5.72 eV less in mid-gap, and has (+7/+6) not settled; (+6/+5) not settled; (+5/+4) not settled; (+4/+3) not settled; (+3/+2) not settled; (+2/+1) not settled; (+1/0) not settled. So a lower state on another site may have been missed.", "Only the nearest neighbours are listed, so longer bonds may be left out.", "An element's sites are numbered in the order in which the structure lists them.", "Every value leaves out spin–orbit coupling, which in r²SCAN narrows the host's gap by 0.05 eV (2%).", "The host was relaxed with its symmetry kept. On a coarser k-mesh that both codes took, VASP's gap with the supercell's PAW files differs from our DFT code's in HSE06 by −0.182 eV (−5.9%), and in DD-RSH-CAM by −0.275 eV (−7.0%). The conduction-band bottom is set by our DFT code's gap, so depths below it from VASP's cells would change by as much against VASP's own.", "DD-RSH-CAM's share of exact exchange comes from the electronic permittivity in r²SCAN, and wasn't made self-consistent. Fitted to the screening in the random-phase approximation on r²SCAN's bands, its inverse range is 1.33 Å⁻¹.", "The search can still miss a lower structure. In 91 settled defects of a random sample, twelve further random starting structures at each charge that they held lowered the least energy at some Fermi level by over 0.1 eV in 11, in r²SCAN's first supercell. The median of those falls was 0.4 eV (17% of the gap), and the largest 1.9 eV. Counting unstable charges too, 27 of 424 states fell by over 0.1 eV. This record's values include no such further random structures.", "At a charge of +3, the stage with random starts replaced the search's earlier state, for a gain of under 0.5 eV. That earlier state may not have gone on to any larger supercell or hybrid, where it could be the lower. ", "To scale any error here, 0.1 eV is 3.2% of this crystal's gap in HSE06. The tests and other runs of ours that the methods' notes cite mostly used earlier builds of the programs."], "on r²SCAN": ["Aligned by the mean electrostatic potential, HSE06's valence-band top lies 0.67 eV below r²SCAN's, and its conduction-band bottom 0.33 eV above r²SCAN's, whose gap is 2.10 eV with the supercell's settings. Unless it is said below, a deep level stays put while those edges move, so its depth changes by that edge's shift.", "With r²SCAN, VASP also relaxed the states that are stable or nearly so in a larger supercell, of 160 atoms whose images lie 13.9 Å apart, and corrected them likewise. That changed their energies by +0.11 eV at +3. One more state was run in that cell, but at a charge of +2, a carrier that was held in the first cell didn't stay localised there by our test, which can be too strict, so its energy is less sure. In the larger cell the trapped electron spread out. So it isn't settled that the electron traps itself, and its trapped structure may come from the first cell's small size. The results include those changes, while the structures are the first cell's. Any other charge takes the change of the nearest one that was repeated. Counting from the valence-band top, the first cell alone gave (+3/+2) at 2.99 eV; (+2/+1) not settled; (+1/0) not settled. Not all of that is settled. A still larger cell might move the formation energy by up to as much again, either way.", "It isn't known whether the defect can turn negative.", "At a charge of +3, it has 2 O at 1.67 Å, where O had 1 W at 1.75 Å (of which 1 W is now 2.38 Å away), and lies 1.6 Å off the site. At a charge of +2 the defect has the localised electron. 26% of its orbital is on one W, with 56% in all on six more W, up to 5.2 Å away. The first W's 6 bonds to O, of 1.76 to 2.11 Å, change by between −0.03 and +0.06 Å.", "At a charge of −1 it or the atoms near it can rearrange, but the best such structure that was found misses being stable by 0.78 eV where it comes nearest: it has 2 W at 2.12 to 2.48 Å, where O had 2 W at 1.75 to 2.18 Å, and lies 0.5 Å off the site.", "The search stops at a charge of +3, though the defect may have more electrons to lose. So a level may be missing, and the formation energy too high where the Fermi level is low. Runs beyond it were made, but some didn't settle or moved atoms too far out for this cell. No sure result came of the search for a distortion that traps an electron at a charge of +3, so a lower state at a charge of +2 may have been missed.", "These further numbers aren't settled. The distortion that traps the electron costs 1.05 eV, so that its light would peak at 1.93 eV.", "At a charge of +2 the electron is loosely trapped. In our tests such ones came out up to 1.1 eV deeper than in HSE06, so that charge's energy and levels aren't settled. Whether a charge more negative than +2 is stable isn't known, since that turns on an energy that this method can't give.", "These numbers aren't settled, and are only for information. With the Fermi level at the valence-band top, the formation energy came out at −0.44 eV at a charge of +2, 2.62 eV or less at +1, 5.71 eV or less at 0 and 9.59 eV at −1. A bound isn't a run's energy, but that of the next charge with a weakly bound carrier added. A localised carrier's energy is from an orbital of the distorted cell without it, and moves with its band edge from r²SCAN to HSE06. Counted from the valence-band top, the runs put the level (+3/+2) at 2.98 eV. In mid-gap the formation energy came out at 1.23 eV.", "O₂ is taken as no richer than at 1000 K and 1 bar, and all else is at 0 K. With the Fermi level less than 1.14 eV above the valence-band top its energy is below zero, so it would form until it had pushed the Fermi level back.", "In such a compound of W, HSE06's gap may be too wide as well as too narrow, and the levels' depths err with it. The edges' error also passes into the formation energies of charged states, and of those with a shallow or localised carrier.", "The chemical potentials rest on energies at 0 K in r²SCAN, by our DFT code, of the elements, the host and any competing phases, each relaxed within its symmetry and searched for lower magnetic states in small cells. Those phases were picked from lists of known and predicted crystals by earlier calculations and learned potentials' estimates, so one may have been missed. Unmeasured cells that seem to be only the host with a little of the guest weren't counted.", "The potentials depend on a compound of which our lists have no measured structure. If it isn't really so stable, the defect would usually cost less."], "on HSE06": ["Our DFT code then relaxed the perfect cell and four of the defect's structures in HSE06, on the same lattice. The perfect cell's atoms moved by up to 0.07 Å, which gained 0.30 eV, and the defect's structures were given the same moves beforehand. The valence-band top and the gap of 3.17 eV are HSE06's by our DFT code for the crystal's own cell, whose atoms were relaxed likewise, but on a k-mesh and with its symmetry kept. That widened the gap by 0.06 eV.", "At each structure's end our DFT code searched for a lower electronic state, with the net spin free. The atoms were held in that search, so it can miss a state that is lower only once they have moved. For the states that count it found none more than 0.03 eV lower.", "With r²SCAN, VASP also relaxed the states that are stable or nearly so in a larger supercell, of 160 atoms whose images lie 13.9 Å apart, and corrected them likewise. That changed their energies by +0.11 eV at +3. One more state was run in that cell, but at a charge of +2, a carrier that was held in the first cell didn't stay localised there by our test, which can be too strict, so its energy is less sure. HSE06 wasn't run in that cell, and its energies at those charges are given the same changes. Any other charge takes the change of the nearest one that was repeated.", "As the Fermi level rises through the gap, the defect's charge seems to go from +3 to +2, then +1, then 0. (+3/+2) lies 2.93 eV above the valence-band top and 0.24 eV below the conduction-band bottom. (+2/+1) isn't settled: at a charge of +1, a further electron may well be held like the one before it, but this method can't show by how much. (+1/0) isn't settled: at a charge of +1, a further electron may well be held like the one before it, but this method can't show by how much. It isn't known whether the defect can turn negative.", "Counting from the valence-band top, the study from r²SCAN's energies, in HSE06's gap of 3.10 eV on r²SCAN's structure, has (+3/+2) at 2.99 eV; (+2/+1) not settled; (+1/0) not settled. That study's energy at a charge of +2 isn't plain r²SCAN's, whose self-interaction tends to spread a carrier. The trapped electron's energy is taken from its orbital, as calculated in the same structure without that carrier. Not all of that study's levels are settled.", "At a charge of +2, with one unpaired electron and 61% of the atoms' spin on four W, it has 2 O at 1.65 Å, where O had 1 W at 1.74 Å (of which 1 W is now 2.35 Å away), and lies 1.6 Å off the site.", "The defect's own relaxation in HSE06 gained 0.11 eV at +3, 0.15 eV at +2, 0.08 eV at +1 and 0.07 eV at −1.", "The search stops at a charge of +3, though the defect may have more electrons to lose. So a level may be missing where the Fermi level is low. Runs beyond it were made, but some didn't settle or moved atoms too far out for this cell. No sure result came of the search for a distortion that traps an electron at a charge of +3, so a lower state at a charge of +2 may have been missed.", "These further numbers aren't settled. By HSE06's own states, at +3, +2, +1 and −1, (+2/+1) lies 1.09 eV inside the conduction band.", "In such a compound of W, HSE06's gap may be too wide as well as too narrow, and the levels' depths err with it."], "on DD-RSH-CAM": ["Our DFT code then relaxed the perfect cell and four of the defect's structures in DD-RSH-CAM, on the same lattice. The perfect cell's atoms moved by up to 0.16 Å, which gained 1.24 eV, and the defect's structures were given the same moves beforehand. The valence-band top and the gap of 3.86 eV are DD-RSH-CAM's by our DFT code for the crystal's own cell, whose atoms were relaxed likewise, but on a k-mesh and with its symmetry kept. That narrowed the gap by 0.04 eV. DD-RSH-CAM's share of exact exchange falls from 100% at short range to 19% at long range, which is the inverse of the crystal's electronic permittivity, and is half way between at 0.4 Å. Where a band edge is made of d levels whose shell isn't full, DD-RSH-CAM's gap can be far too wide: by 1 to 3 eV in the monoxides from MnO to NiO (Liu et al., 2020, J. Phys.: Condens. Matter 32, 015502). In our tests it is 0.7 eV too wide in TiO₂, whose shell is empty, and in LiCoO₂, whose cobalt has no moment, it is 6.5 eV where HSE06 gives 4.2.", "At each structure's end our DFT code searched for a lower electronic state, with the net spin free. The atoms were held in that search, so it can miss a state that is lower only once they have moved. For the states that count it found none more than 0.03 eV lower.", "With r²SCAN, VASP also relaxed the states that are stable or nearly so in a larger supercell, of 160 atoms whose images lie 13.9 Å apart, and corrected them likewise. That changed their energies by +0.11 eV at +3. One more state was run in that cell, but at a charge of +2, a carrier that was held in the first cell didn't stay localised there by our test, which can be too strict, so its energy is less sure. DD-RSH-CAM wasn't run in that cell, and its energies at those charges are given the same changes. Any other charge takes the change of the nearest one that was repeated.", "As the Fermi level rises through the gap, the defect's charge seems to go from +3 to +2, then +1, then 0. (+3/+2) lies 3.40 eV above the valence-band top and 0.46 eV below the conduction-band bottom. (+2/+1) isn't settled: at a charge of +1, a further electron may well be held like the one before it, but this method can't show by how much. (+1/0) isn't settled: at a charge of +1, a further electron may well be held like the one before it, but this method can't show by how much. It isn't known whether the defect can turn negative.", "Counting from the valence-band top, the study from r²SCAN's energies, in HSE06's gap of 3.1 eV, has (+3/+2) at 2.99 eV; (+2/+1) not settled; (+1/0) not settled. That puts (+3/+2) 0.12 eV below HSE06's conduction-band bottom. That study's energy at a charge of +2 isn't plain r²SCAN's, whose self-interaction tends to spread a carrier. The trapped electron's energy is taken from its orbital, as calculated in the same structure without that carrier. Not all of that study's levels are settled.", "The defect's own relaxation in DD-RSH-CAM gained 0.53 eV at +3, 0.62 eV at +2, 0.30 eV at +1 and 0.19 eV at −1.", "The search stops at a charge of +3, though the defect may have more electrons to lose. So a level may be missing where the Fermi level is low. Runs beyond it were made, but some didn't settle or moved atoms too far out for this cell. No sure result came of the search for a distortion that traps an electron at a charge of +3, so a lower state at a charge of +2 may have been missed.", "These further numbers aren't settled. By DD-RSH-CAM's own states, at +3, +2, +1 and −1, (+2/+1) lies 1.19 eV inside the conduction band."]}, "run_times": ["HSE06 single point, with a search for lower states, in our DFT code (64 atoms): 390 s on 8 vCPUs (AMD EPYC).", "HSE06 relaxation, with a search for lower states, in our DFT code, 5 runs (64 atoms): 168 to 1,215 s each on 8 vCPUs (AMD EPYC, Intel Xeon).", "HSE06 band edges of the host in our DFT code (16 atoms): 20 s on 16 vCPUs (AMD EPYC).", "HSE06 relaxation of the host's own cell in our DFT code (16 atoms): 77 s on 8 vCPUs (AMD EPYC).", "HSE06 band edges of the host in our DFT code (16 atoms): 58 s on 8 vCPUs (Intel Xeon).", "DD-RSH-CAM single point, with a search for lower states, in our DFT code (64 atoms): 540 s on 8 vCPUs (AMD EPYC).", "DD-RSH-CAM relaxation, with a search for lower states, in our DFT code, 5 runs (64 atoms): 377 to 7,256 s each on 8 vCPUs (AMD EPYC, Intel Xeon).", "DD-RSH-CAM band edges of the host in our DFT code (16 atoms): 30 s on 16 vCPUs (AMD EPYC).", "DD-RSH-CAM relaxation of the host's own cell in our DFT code (16 atoms): 395 s on 8 vCPUs (Intel Xeon).", "DD-RSH-CAM band edges of the host in our DFT code (16 atoms): 154 s on 8 vCPUs (Intel Xeon).", "HSE06 single point of a reference in our DFT code, 2 runs (2 to 4 atoms): 10 to 20 s each on 8 vCPUs (AMD EPYC).", "r²SCAN single point, with a search for lower states, in our DFT code, 3 runs (64 atoms): 47 to 122 s each on 8 vCPUs (AMD EPYC, Intel Xeon).", "r²SCAN single point of a reference in our DFT code, 2 runs (2 to 4 atoms): 3 to 9 s each on 8 vCPUs (AMD EPYC)."]}